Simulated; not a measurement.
{"formula": "Tl2ICl", "space_group": "R3m", "property": "relaxed structure and formation energy", "method": {"name": "r²SCAN+rVV10", "program": "our DFT code"}, "notes": ["A learned potential took the relaxation's first steps, and DFT finished it. No distortion of lower symmetry was looked for, except any that an order of spins or orbitals brings, so the crystal may be unstable against one.", "The values with spin–orbit coupling rest on a further run, with no atom moved. All the others leave it out. In our tests on six compounds, our DFT code and VASP differed by 0.01 eV per atom on average in the coupling's effect on the formation energy.", "The hull is built from a list of measured and predicted phases of these elements, in the same method. Most of those were relaxed by a learned potential and then loosely by DFT, which in a few left the potential's cell as it was.", "Without spin–orbit coupling, which lowers free atoms of Tl, Pb, Bi and Po, the cohesive energy is too high.", "A label such as Tl1 counts that element's sites, in the structure's order.", "The formation energy is relative to hcp Tl, solid I₂ and Cl₂ molecules.", "Without spin–orbit coupling, the gap in r²SCAN+rVV10 of a halide of Tl or Pb is typically about 10% too narrow.", "With spin–orbit coupling a gap in r²SCAN+rVV10 is usually too narrow, so it needn't be nearer the real one than the gap without."], "caution": "Some of these results are doubtful; see the notes after them.", "values": {"formation_energy_eV_per_atom": -0.923, "energy_above_hull_meV_per_atom": 46, "cohesive_energy_eV_per_atom": 2.79, "band_gap_eV": 2.31, "gap_is_direct": false, "least_direct_gap_eV": 2.54, "density_g_per_cm3": 6.47, "volume_Å3_per_atom": 36.63, "magnetic_order": "none", "formation_energy_with_spin_orbit_eV_per_atom": -0.838, "band_gap_with_spin_orbit_eV": 1.98, "least_direct_gap_with_spin_orbit_eV": 2.21, "dimensions_of_bonding": 3, "is_polar": true, "nearest_neighbours_Å": {"Tl–Cl": 3.18, "Tl–I": 3.46}, "neighbours": {"Tl1": "3 Cl at 3.18 Å and 3 I at 3.46 Å [TlCl₃I₃ octahedron, angles 82 to 93°]", "Tl2": "3 Cl at 3.21 Å and 3 I at 3.48 Å [TlCl₃I₃ trigonal prism]", "I": "6 Tl (3 at 3.46 and 3 at 3.48 Å)", "Cl": "6 Tl (3 at 3.18 and 3 at 3.21 Å)"}, "lowest_mixture_of_other_formulas": [{"formula": "TlCl", "space_group": "Pm-3m", "share_of_atoms": 0.5, "formation_energy_eV_per_atom": -1.214, "structure_is_from": "the Materials Project"}, {"formula": "TlI", "space_group": "Cmcm", "share_of_atoms": 0.5, "formation_energy_eV_per_atom": -0.724, "structure_is_from": "the Materials Project"}], "energy_above_that_mixture_meV_per_atom": 46}, "structure": {"cell": {"a": 4.551, "c": 24.501}, "sites": [["Tl", "3a", 0, 0, 0], ["Tl", "3a", 0, 0, 0.1849], ["I", "3a", 0, 0, 0.4253], ["Cl", "3a", 0, 0, 0.5934]], "relaxed_in": "r²SCAN+rVV10", "before_relaxation": {"source": "a calculated one from the Alexandria database", "space_group": "R3m", "cell": {"a": 4.677, "c": 24.785}, "sites": [["Tl", "3a", 0, 0, 0], ["Tl", "3a", 0, 0, 0.1835], ["I", "3a", 0, 0, 0.4246], ["Cl", "3a", 0, 0, 0.5929]]}}, "notes_on_the_results": {"notes": ["Through its 3 I and 3 Cl, each Tl shares a face with 1 Tl, edges with 9 Tl, and corners with 9 Tl (Tl–Cl/I–Tl 135 to 179°).", "Another structure of this formula, one from Alexandria in space group R-3m, lies 14 meV per atom below the crystal. That structure has a formation energy of −0.938 eV per atom and 36.6 Å³ per atom, and is listed with 4 atoms in its primitive cell. On its own mesh of k-points, that structure's gap is 2.3 eV in r²SCAN+rVV10.", "No moments survive from a start with parallel spins.", "The band gap is indirect, from Γ to the zone-boundary point k = (0.5, 0, 0.5). The least direct gap lies at Γ. Here k is in the reciprocal axes of the conventional cell."], "on_the_method": {"known_error": "On compounds with a large volume per atom in our tests, it missed measured formation enthalpies by 0.06 eV per atom and volumes by 1.7% on average. Its competing phases and elements may have used any of our builds. Put on one zero, their energies agreed within 0.13 meV per atom in nine of ten, but about one magnetic run in fifty ended in another state."}}, "run_times": {"relaxation_and_ground_state": ["The learned potential PET-MAD, first guess at the structure, which DFT may not use (4 atoms): 11 s on 4 vCPUs (Intel Xeon).", "Our DFT code, r²SCAN+rVV10 single point, 2 runs (4 atoms): 6 s (49 k-points) and 9 s (64 k-points, spin-polarised) on 4 vCPUs (Intel Xeon).", "Our DFT code, r²SCAN+rVV10 relaxation, 2 runs (4 atoms): 11 s (64 k-points, 6 steps) and 15 s (256 k-points, 3 steps) on 4 vCPUs (Intel Xeon).", "Our DFT code, r²SCAN+rVV10 single point with band energies, 2 runs (4 atoms, 64 k-points): 6 s (bands at 9 k-points) and 10 s (bands at 48 k-points) on 4 vCPUs (Intel Xeon).", "Our DFT code, r²SCAN+rVV10+SOC single point with band energies (4 atoms, 49 k-points, bands at 9 k-points): 12 s on 4 vCPUs (Intel Xeon).", "Our DFT code, r²SCAN+rVV10+SOC single point with band energies (4 atoms, 49 k-points, with a search for the band edges over many further k-points): 11 s on 16 vCPUs (Intel Xeon).", "Together these used 8.3 vCPU-minutes."]}}